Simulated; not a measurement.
{"formula": "Pt3Zn2", "space_group": "P4/mmm", "property": "electric field gradients and quadrupole couplings", "method": {"name": "r²SCAN", "program": "dft", "known_error": "These runs use's own PAW data, which differ from the ground state's."}, "notes": ["The gradients are for atoms at rest. Vzz is the tensor's principal value of largest size. A coupling is the size of eQVzz/h, for the isotope's tabulated quadrupole moment Q (Stone, IAEA, INDC(NDS)-0833, 2021). A site's number counts its element's sites in the structure's order.", "Spin–orbit coupling is left out, which can move the gradients at and beside Pt. In our tests it moved some heavy elements' by next to nothing, and Bi's in Bi₂Se₃ by over half."], "caution": "Some of these results are doubtful; see the notes after them.", "values": {"sites": {"Pt1": {"Vzz_1e21_V_per_m2": 21.4, "asymmetry": 0.0, "Vzz_axis": "along c"}, "Pt2": {"Vzz_1e21_V_per_m2": -5.52, "asymmetry": 0.0, "Vzz_axis": "along c"}, "Pt3": {"Vzz_1e21_V_per_m2": 20.5, "asymmetry": 0.0, "Vzz_axis": "along c"}, "Pt4": {"Vzz_1e21_V_per_m2": 4.88, "asymmetry": 0.0, "Vzz_axis": "along c"}, "Zn1": {"Vzz_1e21_V_per_m2": -2.67, "asymmetry": 0.0, "isotope": "67Zn", "quadrupole_coupling_size_MHz": 7.86, "highest_NQR_line_MHz": 2.36}, "Zn2": {"Vzz_1e21_V_per_m2": -2.35, "asymmetry": 0.0, "isotope": "67Zn", "quadrupole_coupling_size_MHz": 6.92, "highest_NQR_line_MHz": 2.08}}}, "structure": {"cell": {"a": 2.821, "c": 18.074}, "sites": [["Pt", "1a", 0, 0, 0], ["Pt", "1d", 0.5, 0.5, 0.5], ["Pt", "2g", 0, 0, 0.1952], ["Pt", "2g", 0, 0, 0.3892], ["Zn", "2h", 0.5, 0.5, 0.0979], ["Zn", "2h", 0.5, 0.5, 0.294]], "relaxed_in": "r²SCAN", "starting_structure": "a calculated one from the Alexandria database"}, "ground_state": {"method": "r²SCAN", "program": "dft", "energy_above_hull_meV_per_atom": 22, "magnetic_order": "none"}, "notes_on_the_results": {"notes": ["By Löwdin's projections in the DFT code, Pt1's d orbitals hold 9.31 electrons, and dxy + dx²−y² − (dxz + dyz)/2 − dz² is −0.07, with z along the axis of Vzz; Pt2's d orbitals hold 9.03 electrons, and dxy + dx²−y² − (dxz + dyz)/2 − dz² is −0.07, with z along the axis of Vzz; Pt3's d orbitals hold 9.31 electrons, and dxy + dx²−y² − (dxz + dyz)/2 − dz² is −0.07, with z along the axis of Vzz. These counts move charge from anions to cations, so they compare only between sites with like neighbours, and to about 0.03 electron. A positive imbalance makes Vzz more positive, but uneven p orbitals, which aren't counted, often outweigh it.", "The gradient at Pt1, Pt2, Pt3 and Pt4 is what is left of large parts that cancel.", "At Zn1 and Zn2, a coarser mesh of k-points may change the gradient by up to a quarter, or by 0.04 × 10²¹ V/m² where it is small.", "We haven't compared a gradient at Pt1, Pt2, Pt3 and Pt4 with measurement, so the known error doesn't cover it."]}, "run_times": {"this_property": ["r²SCAN single point with electric field gradients (10 atoms, 2,646 k-points): 78 s on 4 vCPUs (Intel Xeon).", "r²SCAN single point with electric field gradients on a coarser k-mesh as a check (10 atoms, 1,296 k-points): 67 s on 4 vCPUs (Intel Xeon).", "r²SCAN single point (10 atoms, 676 k-points): 29 s on 4 vCPUs (AMD EPYC).", "Together these used 12 vCPU-minutes."]}}